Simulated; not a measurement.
{"formula": "Ti3NiPd3As4", "space_group": "Pm", "property": "electric field gradients and quadrupole couplings", "method": {"name": "r²SCAN", "program": "our DFT code", "known_error": "In our tests on 74 crystals, 83 quadrupole couplings of various elements lay typically 10% from the measured ones, and within 25% four times in five, though small ones can be far off."}, "notes": ["The gradients are for atoms at rest. Vzz is the tensor's principal value of largest size. A coupling is the size of eQVzz/h, for the isotope's tabulated quadrupole moment Q (Stone, IAEA, INDC(NDS)-0833, 2021). A site's number counts its element's sites in the structure's order.", "The gradient at Ni is less sure than the known error says. In our repeats of gradients over 0.3 × 10²¹ V/m² that passed our other checks, our DFT code's and VASP's sizes differed by over a quarter at 17 of 48 sites of Ni and 12 of 44 of Ir, against 4% of all others."], "caution": "Some of these results are doubtful; see the notes after them.", "values": {"sites": {"Ti1": {"Vzz_1e21_V_per_m2": -2.26, "asymmetry": 0.05, "isotope": "49Ti", "quadrupole_coupling_size_MHz": 13.5, "highest_NQR_line_MHz": 2.9}, "Ti2": {"Vzz_1e21_V_per_m2": -1.2, "asymmetry": 0.18, "isotope": "49Ti", "quadrupole_coupling_size_MHz": 7.15, "highest_NQR_line_MHz": 1.53}, "Ti3": {"Vzz_1e21_V_per_m2": 2.23, "asymmetry": 0.38, "isotope": "49Ti", "quadrupole_coupling_size_MHz": 13.3, "highest_NQR_line_MHz": 2.82}, "Ni": {"Vzz_1e21_V_per_m2": 3.29, "asymmetry": 0.1, "isotope": "61Ni", "quadrupole_coupling_size_MHz": 12.9, "highest_NQR_line_MHz": 6.45}, "Pd1": {"Vzz_1e21_V_per_m2": null}, "Pd2": {"Vzz_1e21_V_per_m2": null}, "Pd3": {"Vzz_1e21_V_per_m2": null}, "As1": {"Vzz_1e21_V_per_m2": 3.51, "asymmetry": 0.53, "Vzz_axis": "along a (towards a neighbouring Pd)", "isotope": "75As", "quadrupole_coupling_size_MHz": 26.4, "highest_NQR_line_MHz": 13.8}, "As2": {"Vzz_1e21_V_per_m2": -12.1, "asymmetry": 0.77, "Vzz_axis": "towards a neighbouring Ti", "isotope": "75As", "quadrupole_coupling_size_MHz": 90.7, "highest_NQR_line_MHz": 49.6}, "As3": {"Vzz_1e21_V_per_m2": 8.77, "asymmetry": 0.13, "Vzz_axis": "towards a neighbouring Pd", "isotope": "75As", "quadrupole_coupling_size_MHz": 66.0, "highest_NQR_line_MHz": 33.1}, "As4": {"Vzz_1e21_V_per_m2": 5.02, "asymmetry": 0.09, "Vzz_axis": "at 22° to its shortest bond (to Ni)", "isotope": "75As", "quadrupole_coupling_size_MHz": 37.7, "highest_NQR_line_MHz": 18.9}}}, "structure": {"cell": {"a": 6.334, "b": 3.772, "c": 7.454, "beta": 90.48}, "sites": [["Ti", "1a", 0, 0, 0], ["Ti", "1a", 0.4984, 0, 0.1237], ["Ti", "1b", 0.5816, 0.5, 0.5024], ["Ni", "1b", 0.673, 0.5, 0.872], ["Pd", "1a", 0.4122, 0, 0.7547], ["Pd", "1a", 0.8895, 0, 0.3861], ["Pd", "1b", 0.1851, 0.5, 0.2545], ["As", "1a", 0.3052, 0, 0.4387], ["As", "1a", 0.8103, 0, 0.707], ["As", "1b", 0.2756, 0.5, 0.9328], ["As", "1b", 0.777, 0.5, 0.1757]], "relaxed_in": "r²SCAN", "starting_structure": "a calculated one from the Open Quantum Materials Database"}, "ground_state": {"method": "r²SCAN", "program": "our DFT code", "energy_above_hull_meV_per_atom": 11, "magnetic_order": "none"}, "notes_on_the_results": {"notes": ["In 10²¹ V/m², Vzz comes out as −3.0 (asymmetry 0.57) at Pd1, −4.03 (asymmetry 0.45) at Pd2 and −1.42 (asymmetry 0.68) at Pd3. That isn't given as a value, since it's what is left of large parts that cancel, on which our codes have disagreed.", "By Löwdin's projections, As2's p orbital along the axis of Vzz holds 1.35 electrons, and the two across it 1.23 each on average; As3's p orbital along the axis of Vzz holds 1.23 electrons, and the two across it 1.32 each on average; As4's p orbital along the axis of Vzz holds 1.30 electrons, and the two across it 1.33 each on average. These counts move charge from anions to cations, so they compare only between sites with like neighbours, and to about 0.03 electron. In our tests an imbalance of under 0.2 electron followed the gradient poorly.", "At Ti1, Ti2, Ti3 and Ni, a coarser mesh of k-points may change the gradient by up to a quarter, or by 0.04 × 10²¹ V/m² where it is small."]}, "run_times": {"this_property": ["Our DFT code, r²SCAN single point with electric field gradients, 2 runs (11 atoms): 28 s (480 k-points) and 48 s (1,008 k-points) on 16 vCPUs (AMD EPYC).", "Our DFT code, r²SCAN single point (11 atoms, 480 k-points): 33 s on 16 vCPUs (AMD EPYC).", "Together these used 29 vCPU-minutes."]}}